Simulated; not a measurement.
{"formula": "C3H3F3NNaO3S", "space_group": "Pnma", "property": "lattice thermal conductivity", "of": {"temperature_K": 600}, "method": {"name": "the phonons' Boltzmann equation with three-phonon, four-phonon and isotope scattering, and wave-like tunnelling between branches, on forces from r²SCAN+rVV10", "program": "The DFT code, phono3py 4.13 and FourPhonon 1.3, with our own scripts for the force constants", "known_error": "In our tests near 300 K, some in PBEsol, crystals that were too anharmonic for this method or had imaginary modes came out at 0.3 to 4 times the measured value."}, "notes": ["An element's sites are numbered in the order in which the structure lists them.", "Wavevectors q are in the reciprocal axes of the conventional cell.", "The remaining notes are on the crystal's structure and ground state.", "The gap in r²SCAN+rVV10 is typically 20 to 30% too narrow, by our tests."], "caution": "Some of these results are doubtful; see the notes after them.", "values": {"conductivity_W_per_m_K": null}, "structure": {"cell": {"a": 19.853, "b": 7.503, "c": 4.81}, "sites": [["Na", "4a", 0, 0, 0], ["C", "4c", 0.1157, 0.25, 0.3592], ["C", "4c", 0.1674, 0.25, 0.5695], ["C", "4c", 0.3328, 0.25, 0.8653], ["O", "4c", 0.4606, 0.25, 0.7554], ["O", "8d", 0.0776, 0.5866, 0.6653], ["N", "4c", 0.0749, 0.25, 0.1881], ["H", "4c", 0.2166, 0.25, 0.4703], ["H", "8d", 0.1617, 0.1314, 0.6983], ["S", "4c", 0.4195, 0.25, 0.0056], ["F", "4c", 0.2873, 0.25, 0.0716], ["F", "8d", 0.1781, 0.6055, 0.2084]], "relaxed_in": "r²SCAN+rVV10", "starting_structure": "a measured one from the Crystallography Open Database"}, "ground_state": {"method": "r²SCAN+rVV10", "program": "dft", "energy_above_hull_meV_per_atom": 282, "magnetic_order": "none"}, "notes_on_the_results": {"notes": ["The conductivity isn't settled, since at 600 K the calculated widths of its phonons are on average 74.2% of their frequencies, counting none as over 100%, and we trust this perturbation theory only up to 8%. Without four-phonon scattering, whose calculated rates are unsure once they are so high, the mean width would be 23.7%. The fitted force constants give no imaginary phonon.", "The mesh of phonons is too coarse for it. Much of the heat would pass by tunnelling between modes, which this method overestimates in a crystal of weakly bound layers, chains or molecules. The solution itself came to 1.41 W/(m K), as a mean over directions. That and the figures below may be far off, and count as no values. In our tests, crystals that were too anharmonic mostly came out at 0.4 to 0.9 times their measured conductivities, but CuI at 4 times. The force constants were fitted to the forces in 36 randomly displaced supercells, with Born charges found by perturbation theory with r²SCAN.", "By direction, the solution came to 0.72 W/(m K) along a, 1.74 along b and 1.77 along c. The lowest isn't settled, since much of it is tunnelling between modes, which this method overestimates across weakly bound layers or chains.", "The heat capacity is 2.63 MJ/(m³ K). In displacements as large as classical thermal motion's, the cubic forces are 21% of the harmonic ones. The strongest bonds set that figure, which says little of a loosely held atom. Over all the modes, most of which carry little heat, the phonons' widths are on average 74.2% of their frequencies, and would be 23.7% without four-phonon scattering. Four-phonon collisions make 60% of the scattering of those that carry the heat.", "Half of the heat is carried by phonons below 627 cm⁻¹, and nine tenths below 1268, in a spectrum that reaches 3152 and whose widest gap runs from 1458 to 2317. Half is carried by free paths of over 0.14 nm, in modes that hold 0.71% of the heat capacity. Half is carried by phonons that are faster than 0.96 km/s, and half by those that live longer than 0.24 ps. These medians follow whichever modes still carry the heat, so more scattering can raise them.", "By frequency, in steps of 200 cm⁻¹ from zero, the shares of the heat are 24, 8, 5, 44, 0, 3 and 16%. By branch, counted from the lowest at each wavevector, the first 6 carry 1, 0, 5, 12, 1 and 0%, and the other 174 together 82%.", "These are the 8 modes with the largest shares of the heat on this mesh of 63 wavevectors, each with its number of equivalent wavevectors, its frequency, speed and lifetime, and their joint share: branch 109 at q = (1/3, 0, 1/7), ×4, 628 cm⁻¹, 1.3 km/s, 0.83 ps, 14.4%; branch 4 at q = (1/3, 0, 0), ×2, 19 cm⁻¹, 3.3 km/s, 0.25 ps, 11.3%; branch 3 at q = (1/3, 0, 0), ×2, 14 cm⁻¹, 2.4 km/s, 0.18 ps, 4.3%; branch 112 at q = (0, 0, 1/7), ×2, 641 cm⁻¹, 1.1 km/s, 0.55 ps, 3.2%; branch 147 at q = (1/3, 1/3, 1/7), ×8, 1267 cm⁻¹, 1.3 km/s, 0.12 ps, 2.5%; branch 112 at q = (1/3, 1/3, 1/7), ×8, 632 cm⁻¹, 0.55 km/s, 0.25 ps, 1.6%; branch 109 at q = (1/3, 1/3, 2/7), ×8, 625 cm⁻¹, 0.34 km/s, 0.64 ps, 1.5%; branch 109 at q = (1/3, 1/3, 1/7), ×8, 627 cm⁻¹, 0.51 km/s, 0.28 ps, 1.5%. The modes nearest Γ also stand for the longer waves that the mesh misses, so their shares, and those of the lowest frequencies, depend on the mesh. The four-phonon rates are sampled at random, so the lifetime and share of a mode that is scattered mostly that way can be far off.", "It would be 4% higher without four-phonon scattering, the same with one isotope of each element, and the same by relaxation times. Tunnelling between modes gives 100% of it, or 1.4 W/(m K), which is left out of the shares of the heat above. In grains of 100 nm, whose walls scatter every phonon, it is 1.41 W/(m K), or 100% as much. That includes 1.4 W/(m K) of tunnelling, which was calculated again with the walls' scattering added to the modes' widths. Of the heat in those grains, tunnelling aside, half is carried below 627 cm⁻¹ and nine tenths below 1268, and the lowest three branches carry 5%. Tunnelling isn't calculated again for the mean values without four-phonon scattering and with one isotope of each element, but is held at 1.4 W/(m K).", "By the fitted force constants, the lowest optical mode at Γ is 6 cm⁻¹, moving the atoms mostly along b, with 25% of its kinetic energy on O (16% on O2), 23% on F (16% on F2), 17% on C, 16% on S and 12% on Na; and the lowest mode of the waves that double the cell, at q = (1/2, 0, 0), is 4 cm⁻¹, moving the atoms mostly along b, with 25% of its kinetic energy on F (17% on F2), 23% on O (15% on O2), 17% on C, 16% on S and 11% on Na. Under 40 cm⁻¹ the fit can be off by tens of cm⁻¹, and can hide a weak instability. A mode can be low because its atoms are heavy, so these shares needn't show which atom is held most loosely.", "At 600 K its phonons are strongly damped. Heat then also shifts their frequencies, which is left out, and can change the value by a third or more. The widths and the four-phonon share may be too high, and the conductivity too low, since the crystal has stiff bonds, with phonons up to 3152 cm⁻¹, and where such bonds swing, as in a molecular ion, this method can overstate four-phonon scattering. Hydrogen's zero-point motion is large, and its effect on the force constants is left out. In our test, r²SCAN gave LiH 1.5 times its measured conductivity, and NaH 3 times a pressed pellet's.", "In its harmonic spectrum, by frozen waves, a mode at Γ or on the zone's boundary is too soft, beside the calculation's noise, to be sure of its frequency or that it's real.", "The remaining notes are on the crystal's structure and ground state.", "Its volume ends 5% smaller than in the measured structure from which it began. The calculation leaves out thermal and zero-point expansion."]}, "run_times": {"this_property": ["Drawing of randomly displaced supercells: 7 s on 4 vCPUs (AMD EPYC).", "r²SCAN+rVV10 single point, 40 runs: from 10 s (180 atoms, 2 k-points) to 1.9 min (300 atoms, 2 k-points) on 16 vCPUs, summing to 27 min.", "r²SCAN DFPT permittivity and Born charges with their ground state (60 atoms, 18 k-points, further k-points of its own for the field's response): 23 s on 16 vCPUs (AMD EPYC).", "phono3py and FourPhonon, phonon Boltzmann transport with three-phonon scattering and randomly sampled four-phonon processes, after a fit of force constants to given forces (60 atoms, 63 three-phonon q-points): 12 min on 16 vCPUs (AMD EPYC).", "Together these used 11 vCPU-hours."]}}